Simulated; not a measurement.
{"formula": "Y2InO4Br", "space_group": "Cmcm", "property": "effective masses", "method": {"name": "r²SCAN without spin–orbit coupling or phonons, as the bare bands' conductivity masses, averaged over each edge's carriers at 300 K", "program": "The DFT code and BoltzTraP2 26.3.1", "known_error": "In our tests against HSE06 with spin–orbit coupling, r²SCAN's mean masses were 8% off for the electrons of 12 semiconductors and 13% off for the holes of nine, which were mostly too light."}, "notes": ["A carrier's mass is the harmonic mean over directions.", "The distance to the next band is the least at one k-point, among the states within 0.1 eV of the edge.", "Coordinates of k are in the reciprocal axes of the conventional cell.", "The remaining notes are on the crystal's structure and ground state.", "The gap in r²SCAN is typically 20 to 30% too narrow, by our tests."], "structure": {"cell": {"a": 4.032, "b": 11.274, "c": 11.635}, "sites": [["Y", "8f", 0, 0.3199, 0.1013], ["In", "4c", 0, 0.6252, 0.25], ["O", "4c", 0, 0.1914, 0.25], ["O", "4c", 0, 0.4439, 0.25], ["O", "8f", 0, 0.2701, 0.5906], ["Br", "4a", 0, 0, 0]], "relaxed_in": "r²SCAN", "starting_structure": "a calculated one, made by putting other elements into a structure from the Materials Project or the Crystallography Open Database and relaxing it with the learned potential PET-OMat"}, "values": {"electron_mass_mₑ": 0.43, "electron_masses_by_direction_mₑ": {"along c": 0.39, "along b": 0.42, "along a": 0.49}, "electron_density_of_states_mass_mₑ": 0.42, "effective_density_of_conduction_states_at_300_K_per_cm3": 6.8e+18, "conduction_bottom_at": "Γ", "distance_to_the_next_conduction_band_eV": 1.0, "hole_mass_mₑ": 2.7, "hole_masses_by_direction_mₑ": {"along a": 1.5, "along c": 3.5, "along b": 5.8}, "hole_density_of_states_mass_mₑ": 5.2, "effective_density_of_valence_states_at_300_K_per_cm3": 3e+20, "valence_top_at": "near k = (0.43, 0.08, 0)", "distance_to_the_next_valence_band_eV": 0.0}, "ground_state": {"method": "r²SCAN", "program": "dft", "energy_above_hull_meV_per_atom": 28, "magnetic_order": "none"}, "run_times": {"this_property": ["r²SCAN single point with band energies, 6 runs (16 atoms, 40 k-points): from 6 s (bands at 50 k-points) to 30 s (bands at 257 k-points) on 16 vCPUs (Intel Xeon), summing to 99 s.", "r²SCAN single point with band energies (16 atoms, 40 k-points, bands at 1 k-point): 13 s on 4 vCPUs (Intel Xeon).", "BoltzTraP2, band interpolation and Boltzmann transport (16 atoms, 6 bands, 648 irreducible k-points): 15 s on 4 vCPUs (AMD EPYC).", "Together these used 28 vCPU-minutes."]}}